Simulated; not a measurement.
{"material": "amorphous Si₃₁Al₂₉B₂₉La₁₁ oxynitride with 48% N", "nominal_atomic_percent": {"Al": 12.42, "B": 12.42, "La": 4.71, "N": 27.44, "O": 29.73, "Si": 13.28}, "how_its_cells_were_made": "The learned potential PET-MAD-S 1.6 cooled 6 melts of about 99 atoms (starting temperature 3500 to 4200 K) at 95 to 120 K/ps, with its pressure corrected to DFT's, to 45% of their starting temperature, and then to 300 K in a few ps. VASP, in r²SCAN+rVV10 without spin, then relaxed each glass's atoms and volume at 0 K. Springs kept the hot anions from pairing. So fast a quench leaves more disorder than a real glass has, and the composition may really crystallise or unmix.", "caution": "Some of these results are doubtful; see the notes after them.", "cells": 6, "density": {"method": "The volume that VASP's r²SCAN+rVV10 gave after the learned potential's quench.", "known_error": "It was 4% from the measured density (root mean square) in 45 oxide glasses and dense films.", "g_per_cm3": 3.28}, "thermal_conductivity": {"method": "Calculated by the harmonic theory of Allen and Feldman, in r²SCAN+rVV10 without spin, by our plane-wave PAW DFT code. That relaxed each cell's atoms again at its volume, to 0.003 eV/Å, and found its force constants by perturbation theory, at 500 eV and Γ. They were interpolated to 4×4×4 wavevectors, with the long-ranged forces of the Born charges. A mode's diffusivity sums its couplings to the others by the heat flux, and we gave that sum's delta function a Gaussian's standard deviation of 1.6 to 1.7 meV, which is four spacings of the lower half of the modes. The modes have Bose–Einstein statistics, and the structure is frozen at every temperature. Anharmonicity, the long free paths of sound waves, any electrons' heat and a film's interfaces are left out.", "known_error": "It usually reads low, and it failed its check on films. For about 55 bulk oxide glasses at room temperature, it gave a median 0.8 of the measured value, and 0.65 to 1.1 for eight in ten. About a quarter of those were measured as diffusivities, which we multiplied by our own heat capacities. For 19 oxide and nitride films the median was 0.8 too, but that range was 0.5 to 1.6, and it predicted the changes between one laboratory's films no better than assuming none. In–Zn and In–Ga–Zn oxides read 0.45 to 0.75, and no oxide of Hf or Zr could be checked. Other temperatures are nearly unchecked, and the cold values can be much lower still, as Si₃N₄'s was at 100 K.", "numerical_tests": "In tests on three to fourteen oxide cells each, other k-points, a higher cutoff or HSE06 moved the value at 300 K by under 2%. Twice the atoms moved Al₂O₃'s by 2%, and SiO₂'s by −1 ± 8%. VASP's force constants, with our own sum, agreed within 3% in two cells.", "at_300_k_w_per_m_k": 0.868, "its_standard_error_over_the_cells": 0.02, "by_cell_at_300_k_w_per_m_k": {"1": 0.908, "2": 0.788, "3": 0.803, "4": 0.923, "5": 0.92, "6": 0.867}, "thermal_diffusivity_at_300_k_mm2_per_s": 0.425, "by_temperature_w_per_m_k": {"100 K": 0.373, "150 K": 0.557, "200 K": 0.693, "250 K": 0.793, "300 K": 0.868, "400 K": 0.968, "500 K": 1.03, "600 K": 1.07}}, "minimum_thermal_conductivity": {"method": "Cahill and Pohl's formula, for comparison, with the speeds of sound from Voigt's averages of VASP's r²SCAN+rVV10 elastic constants. For those a learned potential proposed how the ions follow a strain.", "known_error": "For about 75 oxides and nitrides, the value at 300 K was a median 1.0 times the measured one, and 0.7 to 1.6 for eight in ten. Such cells' Young's moduli average about a fifth under the measured ones, so the speeds are probably a tenth low.", "longitudinal_and_transverse_speeds_km_per_s": [6.89, 3.81], "at_300_k_w_per_m_k": 1.3, "at_high_temperature_w_per_m_k": 1.5}, "thermodynamics": {"method": "Our harmonic sums over the same r²SCAN+rVV10 modes of our DFT code, at constant volume.", "known_error": "They weren't checked against measurements. They leave out anharmonicity, expansion, the glass transition and the configurational entropy.", "heat_capacity_j_per_g_k": {"100 K": 0.203, "150 K": 0.331, "200 K": 0.445, "250 K": 0.542, "300 K": 0.624, "400 K": 0.746, "500 K": 0.827, "600 K": 0.883}, "vibrational_entropy_at_300_k_j_per_k_and_mole_of_atoms": 13.1, "zero_point_energy_mev_per_atom": 105.0}, "vibrations": {"method": "Our sums over the same harmonic r²SCAN+rVV10 modes and Allen–Feldman diffusivities of our DFT code, with the cells pooled. A participation ratio is 1 where all atoms share a mode's energy equally.", "known_error": "They weren't checked against measurements. In four cells of various glasses, VASP's wavenumbers agreed within about 5 cm⁻¹ (root mean square). So small a cell describes the lowest band poorly, and overstates a localised mode's participation ratio.", "columns": ["per cent of the modes", "their mean diffusivity in mm²/s", "per cent of the conductivity at 300 K", "their mean participation ratio at Γ", "per cent of the infrared intensity at Γ, by the Born charges of every cell"], "by_wavenumber_per_cm": {"0 to 100": [4.5, 0.692, 12.4, 0.11, 0.5], "100 to 200": [10.9, 0.566, 23.5, 0.35, 1.8], "200 to 300": [12.1, 0.52, 22.4, 0.43, 2.5], "300 to 400": [11.7, 0.449, 16.7, 0.43, 4.0], "400 to 500": [10.4, 0.37, 10.7, 0.41, 6.2], "500 to 600": [9.0, 0.283, 5.9, 0.37, 6.7], "600 to 700": [9.0, 0.219, 3.7, 0.3, 8.1], "700 to 800": [7.3, 0.176, 2.0, 0.25, 10.2], "800 to 900": [6.2, 0.155, 1.1, 0.18, 12.6], "900 to 1000": [5.8, 0.141, 0.7, 0.14, 10.6], "1000 to 1100": [4.7, 0.165, 0.5, 0.12, 8.9], "1100 to 1200": [2.7, 0.126, 0.2, 0.09, 6.6], "1200 to 1300": [2.6, 0.134, 0.1, 0.07, 7.6], "1300 to 1400": [1.4, 0.125, 0.0, 0.05, 5.6], "1400 to 1500": [0.8, 0.072, 0.0, 0.03, 2.7], "1500 to 1600": [0.2, 0.045, 0.0, 0.02, 0.8], "1700 to 1800": [0.1, 0.043, 0.0, 0.02, 0.7], "1800 to 1900": [0.6, 0.055, 0.0, 0.02, 3.5], "1900 to 2000": [0.1, 0.023, 0.0, 0.02, 0.3]}}, "dielectric_response": {"method": "Perturbation theory in r²SCAN+rVV10 by our DFT code, on a shifted 2×2×2 mesh, with the ions' part from the harmonic modes at Γ. One soft mode can dominate that part in a cell, so these are medians over every cell.", "known_error": "These weren't themselves checked against measurements. In 356 oxide cells both constants were a median 2% above those of a method in VASP, whose static constant erred by about 25% against measured oxides. That one was 1.6 to 1.8 times too high for five of nine films with much La or Zr, and only 0.4 to 0.6 of the four highest measured constants, those of Nb₂O₅, SrTa₂O₆, LaLuO₃ and a bismuth borate.", "electronic_dielectric_constant": 3.44, "static_dielectric_constant": 9.05, "mean_born_charges_e": {"Al": 2.78, "B": 2.0, "La": 3.97, "N": -2.26, "O": -1.96, "Si": 3.21}}, "notes_on_the_results": {"caution": ["In these cells, as last relaxed in r²SCAN+rVV10 by our DFT code, boron has only two neighbours within 2 Å at 13 of 74 sites. The learned potential's fast quench often leaves such atoms, which a real glass needn't have. In r²SCAN+rVV10, cells with them typically have a harmonic mode at 1,800 to 2,100 cm⁻¹, which cells without them lack."]}, "run_times": ["r²SCAN+rVV10 relaxation, perturbation theory with a field and Allen–Feldman sums in our DFT code, 6 runs (98 to 103 atoms): 333 to 416 s each on 16 vCPUs (AMD EPYC)."]}